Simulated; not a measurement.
{"step": "Co(Me-amd)2* + H* → Co(Me-amd)* + HMe-amd*", "abbreviations": {"HMe-amd": "N,N'-dimethylacetamidine, C4H10N2", "Me-amd": "N,N'-dimethylacetamidinate, C4H9N2"}, "face": "Co(0001)", "about": "Part of a network of reactions for the thermal atomic layer deposition of Co on itself. The slab was cut from the crystal at rev-vdW-DF2's lattice (a = 2.478, c = 4.003 Å), and is 6.0 Å thick, with its lowest 50% of atoms held. It's a magnet in rev-vdW-DF2, with up to 1.7 μB on an atom, and the learned potentials that proposed its structures take no spin. In rev-vdW-DF2's tests of this slab with Cl, CO and an adatom, a finer k-mesh than the energies' moved an energy of adsorption by up to 0.02 eV (1.2%), a wider cell (where the site was the same) by 0.01 eV (0.7%), and more held layers by 0.02 eV (0.9%), where the percentages are of those energies' mean size. r²SCAN+rVV10 makes the clean slab a stronger magnet than rev-vdW-DF2 does (1.80 μB an atom against 1.67), and can stand apart on it: counted from CH₄ and H₂, it puts a C atom 0.67 eV higher, against at most 0.13 on the pure metals without spin.", "method": "Plane-wave PAW DFT in our DFT code. rev-vdW-DF2 made the structures and vibrations, from starts that learned potentials proposed, and r²SCAN+rVV10, optB88-vdW and RPBE are single points on those structures. optB88-vdW is close kin to rev-vdW-DF2, so their agreement shows little, and RPBE has no dispersion, so it binds large fragments too weakly. A star marks what is adsorbed. Each fragment is alone in its cell on a clean face, where a film that grows is crowded and rough. Energies are electronic, with no zero-point energy unless they say so. The slab is Co100, with its lowest 50 atoms held, in a cell of 1.33 nm² by 25 Å, with a dipole correction. Its k-mesh is 2×2 shifted for structures and 2×2 shifted for energies, which are extrapolated from a Gaussian smearing of 0.2 eV. Each energy had a search for lower electronic states. rev-vdW-DF2's also tested for a magnet, and the other methods have spin only where it found one. Wavenumbers are with the slab held still, so by the reduced mass the stretch of a bond to one of its atoms is too low, by up to about half where that atom is much the lighter. Reactants and products are each at their lowest found, and apart, from runs that aren't among those timed here. For a metal complex that any cycle doses, a whole silane, H2, O2, O3 and N2O, that is only among the forms in which it lands from the gas. Atoms count as bonded within 1.22 times the sum of their covalent radii plus 0.1 Å, and hollows of different stacking aren't told apart.", "search": "The learned potential PET-MAD began 64 scans, and refined the lowest, which it also tried at 24 other places. Another learned potential climbed from 32 copies of the lowest tops. DFT tried 2 of the lowest paths, and a lower one may exist. Moves between sites and conformers are taken to be faster than the step. One calculator jumped between all these structures, which is the likely cause of any warning on its trajectory's energy.", "known_errors": ["Against 15 barriers of small molecules on Ru, Rh, Ir and NiAl, derived from measurements (three are those of functionals that match molecular beams, one of them RPBE), the mean absolute error was 0.41 eV (46% of the mean size) in rev-vdW-DF2, 0.50 (55%) in r²SCAN+rVV10, 0.35 (39%) in optB88-vdW and 0.16 (18%) in RPBE. On average rev-vdW-DF2 put the 7 from the gas 0.56 eV (77%) too low, the 5 splittings on the surface 0.29 eV (31%) too low and the 3 recombinations 0.28 eV (22%) too high. In rev-vdW-DF2, 29 differences between them of over 0.2 eV (0.87 on average) were 58% off, and 86% had the right sign. So rev-vdW-DF2 missed our pass mark (0.2 eV and 25%, with differences under 50% off and 85% right in sign). RPBE met it. Trends between faces are barely tested. No measured case had a halogen, a precursor or a large ligand, or was on Mo or a silicide.", "In all 26 whole reactions that were checked against tabulated enthalpies (of metal halides, carbonyls and RuO₄), all four methods put the way from the gaseous precursor to the film too far uphill, by a mean 1.6 to 1.9 eV a molecule (47% to 57% of the mean size). Their spread doesn't show this error, and how it's shared among the steps is unknown.", "A random 162 steps were searched again on PET-MAD alone, about three times as hard and from another seed. In rev-vdW-DF2 its top was over 0.1 eV lower (about 14% of a typical barrier) in 24, and that much higher in 11. Only 10 of the lower ones were converged saddles that lead to the products, and those were at most 0.5 eV lower.", "As a test of the program alone, VASP made r²SCAN+rVV10 single points on the same structures for 1099 steps of smaller fragments without spin. Its barriers differed from our DFT code's by a mean 0.004 eV (0.6% of their mean size), and by at most 0.03."], "outcome": "The top is a saddle that was converged on DFT's forces, with a negative curvature along its mode. DFT relaxations from its two sides gave the structures before and after it. Those could stop at 0.05 eV/Å, so either may be a shelf and no true minimum.", "top_above_the_reactants_eV": {"rev-vdW-DF2": 1.95, "r²SCAN+rVV10": 1.79, "optB88-vdW": 1.93, "RPBE": 1.48, "range": "0.47 eV, 26% of their mean size (0.16 eV without RPBE)"}, "reaction_energy_eV": {"rev-vdW-DF2": 0.54, "r²SCAN+rVV10": 0.25, "optB88-vdW": 0.5, "RPBE": -0.04, "range": "0.58 eV, 174% of their mean size (0.29 eV without RPBE)", "signs": "differ, but only by RPBE's"}, "rates": {"about": "By transition-state theory, at kT/h over the highest in free energy of the top and the two sides, with no tunnelling, diffusion or count of equivalent paths. Where two fragments meet, a constant is per site, and is to be multiplied by both coverages. The adsorbate's atoms vibrate harmonically on a rigid slab, with imaginary modes and those under 50 cm⁻¹ raised to that, which understates the entropy of what is loosely bound.", "°C": [200, 300, 400], "forward": {"rev-vdW-DF2_zero_point_change_to_the_top_eV": -0.11, "rev-vdW-DF2_prefactor_over_the_top_at_300_°C_per_s": "4.3e+14", "log10_rate_constant_per_s": {"rev-vdW-DF2": [-5.2, -1.6, 0.9], "r²SCAN+rVV10": [-3.4, -0.2, 2.1], "optB88-vdW": [-4.9, -1.4, 1.1], "RPBE": [-0.2, 2.5, 4.4], "range": [5.0, 4.1, 3.5], "range_without_RPBE": [1.8, 1.4, 1.2]}}, "backward": {"rev-vdW-DF2_zero_point_change_to_the_top_eV": -0.25, "rev-vdW-DF2_prefactor_over_the_top_at_300_°C_per_s": "2.0e+13", "log10_rate_constant_per_s": {"rev-vdW-DF2": [0.9, 3.1, 4.7], "r²SCAN+rVV10": [-0.5, 2.0, 3.8], "optB88-vdW": [0.7, 3.0, 4.6], "RPBE": [-0.3, 2.1, 3.9], "range": [1.4, 1.1, 0.9], "range_without_RPBE": [1.4, 1.1, 0.9]}}}, "in_rev-vdW-DF2": {"apart": {"Co(Me-amd)2*": "Co to 3 Co; N to 1 Co (×4); C to 1 Co (×2)", "H*": "H to 3 Co", "Co(Me-amd)*": "Co to 3 Co; N to 1 Co (×2)", "HMe-amd*": "N to 2 Co; C to 1 Co; N to 1 Co"}, "along_the_path": {"before": {"eV_against_the_top_on_the_structures_mesh": -1.16, "parting_Co1–N6_Å": 2.01, "forming_N6–H32_Å": 2.84, "bonded": "Co to 3 Co; N to 1 Co (×4); C to 1 Co; H to 3 Co"}, "top": {"eV_against_the_top_on_the_structures_mesh": 0.0, "parting_Co1–N6_Å": 3.67, "forming_N6–H32_Å": 1.38, "bonded": "Co to 3 Co; N to 1 Co (×4); C to 1 Co; H to 1 Co"}, "after": {"eV_against_the_top_on_the_structures_mesh": -0.35, "parting_Co1–N6_Å": 3.98, "forming_N6–H32_Å": 1.04, "bonded": "Co to 3 Co; N to 1 Co (×3); C to 1 Co"}}, "at_the_top": {"bonds_to_the_slab_Å": {"Co1–Co(s)": [2.26, 2.42, 2.42], "N6–Co(s)": [2.09], "N12–Co(s)": [1.98], "N21–Co(s)": [1.96], "C22–Co(s)": [2.05], "N27–Co(s)": [1.96], "H32–Co(s)": [1.75]}, "own_bonds_Å": {"C2–N6": 1.46, "N6–C7": 1.36, "C7–C8": 1.51, "C7–N12": 1.32, "N12–C13": 1.47, "Co1–N21": 1.98, "C17–N21": 1.46, "N21–C22": 1.45, "C22–C23": 1.51, "Co1–N27": 1.98, "C22–N27": 1.45, "N27–C28": 1.46}, "bader_charge_e": -0.7, "bader_charges_e": {"Co1": 0.46, "C2": 0.32, "N6": -1.07, "C7": 0.99, "C8": 0.01, "N12": -1.11, "C13": 0.32, "C17": 0.32, "N21": -1.01, "C22": 0.49, "C23": 0.02, "N27": -1.01, "C28": 0.32}, "work_function_eV": {"clean": 5.22, "with_it": 3.43}, "d_band_centre_of_the_bonded_atoms_when_clean_eV": -1.39, "moment_of_the_cell_μB": {"clean": 165.6, "with_it": 165.47}, "largest_move_of_a_slab_atom_Å": 0.17, "wavenumbers_cm-1": "1144i 55 70 75 88 93 94 102 112 143 156 170 173 191 196 217 225 238 243 246 256 276 308 311 313 329 339 341 355 431 495 512 532 535 543 585 704 777 822 826 945 990 995 1003 1023 1065 1066 1068 1076 1078 1093 1098 1099 1117 1124 1155 1161 1211 1338 1340 1353 1370 1379 1382 1400 1406 1407 1407 1417 1421 1422 1424 1427 1430 1437 1438 1459 1505 2850 2856 2875 2876 2876 2916 2918 2925 2935 2936 2958 2967 2997 2998 2999 3022 3033 3054", "structure_Å": "Co1 0.00 0.00 1.88; C2 -2.40 -3.48 2.93; H3 -2.69 -2.46 3.22; H4 -2.35 -4.12 3.82; H5 -3.19 -3.87 2.27; N6 -1.15 -3.47 2.17; C7 0.04 -3.35 2.82; C8 0.04 -3.19 4.32; H9 -0.85 -2.66 4.66; H10 0.92 -2.64 4.66; H11 0.05 -4.18 4.82; N12 1.16 -3.38 2.13; C13 2.42 -3.38 2.87; H14 2.40 -4.06 3.74; H15 3.23 -3.72 2.21; H16 2.69 -2.36 3.21; C17 -2.28 1.91 2.86; H18 -1.99 1.92 3.93; H19 -2.75 2.89 2.61; H20 -3.04 1.13 2.70; N21 -1.13 1.62 2.01; C22 0.01 2.51 2.05; C23 0.02 3.61 3.09; H24 0.02 3.20 4.12; H25 0.91 4.25 2.96; H26 -0.86 4.25 2.97; N27 1.15 1.61 2.01; C28 2.30 1.88 2.87; H29 3.05 1.10 2.70; H30 2.00 1.89 3.93; H31 2.77 2.86 2.63; H32 -1.15 -4.54 1.28; Co(s) 1.33 1.05 0.14; Co(s) 0.01 -1.12 -0.08; Co(s) -1.32 1.05 0.14; Co(s) -1.25 -3.26 0.10; Co(s) 1.25 -3.29 0.15; Co(s) 0.01 3.18 0.12"}}, "notes": ["Whatever has over nine atoms other than H is in a wider cell than the rest. Each energy is taken against its own cell's clean slab."], "doubts": ["Some of these results are doubtful; see the notes after them."], "notes_on_the_results": {"doubts": ["Co(Me-amd)2* changes the cell's moment by -1.3 μB in rev-vdW-DF2, but by +1.2 in r²SCAN+rVV10, so their magnetic states may differ.", "The top changes the cell's moment by -0.1 μB in rev-vdW-DF2, but by +2.3 in r²SCAN+rVV10, so their magnetic states may differ."]}, "run_times": ["a search for a fragment's poses with the learned potential PET-MAD (131 atoms): 2,868 s on 16 vCPUs (AMD EPYC).", "a search for a step's saddles with the learned potential PET-MAD (132 atoms): 8,764 s on 16 vCPUs (AMD EPYC).", "rev-vdW-DF2 search for a saddle and its ends in our DFT code, with the learned potential PET-MAD choosing the steps (132 atoms): 3,220 s on 16 vCPUs (AMD EPYC).", "rev-vdW-DF2 relaxation of a slab in our DFT code (100 atoms): 225 s on 16 vCPUs (AMD EPYC).", "rev-vdW-DF2 single point on a slab in our DFT code, with a search for lower electronic states, 3 runs (100 to 132 atoms): 552 to 685 s each on 16 vCPUs (Intel Xeon).", "r²SCAN+rVV10 single point on a slab in our DFT code, with a search for lower electronic states, 2 runs (100 to 132 atoms): 836 to 1,209 s each on 16 vCPUs (Intel Xeon).", "optB88-vdW single point on a slab in our DFT code, with a search for lower electronic states, 2 runs (100 to 132 atoms): 289 to 462 s each on 16 vCPUs (AMD EPYC, Intel Xeon).", "RPBE single point on a slab in our DFT code, with a search for lower electronic states, 2 runs (100 to 132 atoms): 297 to 438 s each on 16 vCPUs (AMD EPYC).", "searches for saddles and their ends with a learned potential, and not DFT (132 atoms): 45 s on one shared H100.", "rev-vdW-DF2 force constants of an adsorbate by finite differences in our DFT code, 6 runs (132 atoms): 1,964 to 5,813 s each on 16 vCPUs (AMD EPYC, Intel Xeon)."]}